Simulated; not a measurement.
{"formula": "Ca5Pt2Sn", "space_group": "I4/mcm", "property": "relaxed structure and formation energy", "method": {"name": "r²SCAN", "program": "our DFT code", "known_error": "On alloys and other crystals with few anions or none in our tests, it missed measured formation enthalpies by 0.05 eV per atom and volumes by 1.5% on average. Its competing phases and elements may have used any of our builds. Put on one zero, their energies agreed within 0.13 meV per atom in nine of ten, but about one magnetic run in fifty ended in another state."}, "notes": ["A learned potential took the relaxation's first steps, and DFT finished it. No distortion of lower symmetry was looked for, except any that an order of spins or orbitals brings, so the crystal may be unstable against one.", "The values with spin–orbit coupling rest on a further run, with no atom moved. All the others leave it out. In our tests on six compounds, our DFT code and VASP differed by 0.01 eV per atom on average in the coupling's effect on the formation energy.", "The hull is built from a list of measured and predicted phases of these elements, in the same method. Most of those were relaxed by a learned potential and then loosely by DFT, which in a few left the potential's cell as it was.", "In our tests the cohesive energies of 22 transition metals missed by 0.4 eV per atom on average, and a compound carries its elements' errors in proportion.", "The states at the Fermi level are averaged over about 0.1 eV.", "A label such as Ca1 counts that element's sites, in the structure's order.", "The formation energy is relative to fcc Ca, fcc Pt and grey Sn.", "Our list of phases has no other structure of this formula, so none was compared.", "r²SCAN puts grey tin, the reference for Sn, about 0.1 eV per atom too far below white tin, the metal (against the real difference in Mehl et al., arXiv:2010.07168). So a metal's formation energy can be about 0.1 eV too high for each Sn atom, as our fit to measured intermetallics also finds, with a wide scatter. That changes its energy above the hull only where elemental Sn is a competing phase."], "structure": {"cell": {"a": 7.814, "c": 14.474}, "sites": [["Ca", "4c", 0, 0, 0], ["Ca", "16l", 0.1718, 0.6718, 0.1336], ["Pt", "8h", 0.3757, 0.8757, 0], ["Sn", "4a", 0, 0, 0.25]], "relaxed_in": "r²SCAN", "before_relaxation": {"source": "a calculated one from the Alexandria database", "space_group": "I4/mcm", "cell": {"a": 7.866, "c": 14.424}, "sites": [["Ca", "4c", 0, 0, 0], ["Ca", "16l", 0.1699, 0.6699, 0.1342], ["Pt", "8h", 0.3738, 0.8738, 0], ["Sn", "4a", 0, 0, 0.25]]}}, "values": {"formation_energy_eV_per_atom": -0.869, "energy_above_hull_meV_per_atom": 0, "cohesive_energy_eV_per_atom": 4.0, "band_gap_eV": 0.0, "states_at_fermi_level_per_eV_per_atom": 0.51, "unenhanced_sommerfeld_coefficient_mJ_per_K2_per_mol_of_atoms": 1.2, "density_g_per_cm3": 5.33, "volume_Å3_per_atom": 27.62, "magnetic_order": "none", "formation_energy_with_spin_orbit_eV_per_atom": -0.846, "band_gap_with_spin_orbit_eV": 0.0, "states_at_fermi_level_with_spin_orbit_per_eV_per_atom": 0.5, "dimensions_of_bonding": 3, "is_polar": false, "nearest_neighbours_Å": {"Pt–Pt": 2.75, "Ca–Pt": 2.97, "Ca–Sn": 3.35}, "neighbours": {"Ca1": "4 Pt at 3.09 Å, 8 Ca at 3.48 Å and 2 Sn at 3.62 Å", "Ca2": "3 Pt (1 at 2.97 and 2 at 3.04 Å), 2 Sn at 3.35 Å and 5 Ca at 3.48 to 3.87 Å", "Pt": "1 Pt at 2.75 Å and 8 Ca (2 at 2.97, 4 at 3.04 and 2 at 3.09 Å)", "Sn": "10 Ca (8 at 3.35 and 2 at 3.62 Å)"}, "lowest_mixture_of_other_formulas": [{"formula": "Ca3Pt2", "space_group": "R-3", "share_of_atoms": 0.625, "formation_energy_eV_per_atom": -0.911, "structure_is_from": "the Materials Project"}, {"formula": "Ca2Sn", "space_group": "Pnma", "share_of_atoms": 0.375, "formation_energy_eV_per_atom": -0.766, "structure_is_from": "the Materials Project"}], "energy_above_that_mixture_meV_per_atom": -13}, "notes_on_the_results": {"notes": ["The relaxed crystal is itself among the listed phases, one from Alexandria.", "No moments survive from a start with parallel spins. The first, coarse run had moments, which died in the relaxation."]}, "run_times": {"relaxation_and_ground_state": ["The learned potential PET-MAD, first guess at the structure, which DFT may not use (16 atoms): 13 s on 4 vCPUs (AMD EPYC).", "Our DFT code, r²SCAN single point, 4 runs (16 atoms): from 14 s (75 k-points, light settings) to 31 s (200 k-points) on 4 vCPUs (AMD EPYC), summing to 1.7 min.", "Our DFT code, r²SCAN relaxation (16 atoms, 5×5×5 k-mesh, spin-polarised, 6 steps): 36 s on 16 vCPUs (AMD EPYC).", "Our DFT code, r²SCAN single point with band energies (16 atoms, 5×5×5 k-mesh, bands at 70 k-points): 16 s on 16 vCPUs (AMD EPYC).", "Our DFT code, r²SCAN single point with density of states (16 atoms, 75 k-points, 600-point k-mesh for the density of states): 13 s on 16 vCPUs (AMD EPYC).", "Our DFT code, r²SCAN+SOC single point with density of states (16 atoms, 75 k-points, 600-point k-mesh for the density of states): 55 s on 16 vCPUs (AMD EPYC).", "Together these used 40 vCPU-minutes."]}}